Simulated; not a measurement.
{"formula": "Ca2Cu", "space_group": "Pnma", "property": "phonon spectrum", "method": {"name": "harmonic phonons by finite displacements in r²SCAN+rVV10", "program": "The DFT code for the forces and phonopy 4.13 for the interpolation, with our own scripts for the force constants and sums", "known_error": "In our tests on crystals that r²SCAN makes metals without moments, the entropy at 298 K was typically 2% from the measured one and at worst 13% too low (13 crystals), the highest optical frequency at Γ, without any longitudinal shift, typically 4% and at worst 14% (14), and the zone's boundary wasn't tested."}, "notes": ["The force constants are from frozen waves at 9 distinct wavevectors, on a superlattice that is at least 14 Å across. The softest waves were calculated again with more k-points.", "The electrons are smeared by 0.15 eV, which weakens any anomaly that comes from the Fermi surface.", "The sums over the modes are given whether or not the crystal survives to each temperature, and leave out anharmonicity, thermal expansion and the electrons' part.", "The k-points can move a metal's low modes far: in our tests a denser mesh raised one by half in one metal, and made a large imaginary one real in another.", "An instability that the Fermi surface causes between the calculated wavevectors could be missed, as could a weak one to a uniform strain.", "The Debye temperature is that of a Debye spectrum with the same mean frequency, and can lie far from the usual one, which rests on the sound waves.", "The dispersion's lines are in the reciprocal axes of the conventional cell, and run from Γ up to the wave that doubles the primitive cell. A point with * is interpolated, which is least sure for the lowest branches, and can make a real mode imaginary.", "Wavevectors q are in the reciprocal axes of the conventional cell."], "structure": {"cell": {"a": 6.053, "b": 4.128, "c": 14.454}, "sites": [["Ca", "4c", 0.1326, 0.25, 0.1646], ["Ca", "4c", 0.3649, 0.25, 0.909], ["Cu", "4c", 0.3952, 0.25, 0.5152]], "relaxed_in": "r²SCAN+rVV10", "starting_structure": "a calculated one from the Materials Project"}, "values": {"has_imaginary_modes": false, "highest_frequency_cm-1": 195, "optical_frequencies_at_gamma_cm-1": [29, 40, 68, 76, 77, 89, 90, 95, 107, 117, 118, 123, 126, 128, 129, 131, 134, 137, 140, 141, 147, 148, 148, 158, 169, 170, 170, 182, 183, 184, 186, 189, 191], "frequencies_at_zone_boundary_cm-1": {"q = (0, 0, 1/2)": [20, 20, 25, 25, 44, 44, 79, 79, 90, 90, 97, 97, 118, 118, 127, 127, 130, 130, 131, 131, 138, 138, 148, 148, 148, 148, 157, 157, 173, 173, 182, 182, 185, 185, 190, 190], "q = (1/2, 0, 0)": [52, 52, 62, 62, 63, 63, 76, 76, 99, 99, 109, 109, 111, 111, 122, 122, 125, 125, 128, 128, 135, 135, 145, 145, 154, 154, 155, 155, 162, 162, 175, 175, 182, 182, 188, 188], "q = (1/2, 0, 1/2)": [53, 53, 63, 63, 70, 70, 71, 71, 95, 95, 108, 108, 117, 117, 124, 124, 124, 124, 125, 125, 134, 134, 149, 149, 151, 151, 154, 154, 163, 163, 177, 177, 180, 180, 188, 188], "q = (0, 1/2, 0)": [73, 73, 90, 90, 90, 90, 92, 92, 112, 112, 112, 112, 123, 123, 126, 126, 133, 133, 142, 142, 143, 143, 150, 150, 156, 156, 162, 162, 168, 168, 168, 168, 187, 187, 190, 190], "q = (0, 1/2, 1/2)": [76, 76, 89, 89, 91, 91, 91, 91, 110, 110, 114, 114, 124, 124, 126, 126, 131, 131, 141, 141, 145, 145, 150, 150, 157, 157, 161, 161, 167, 167, 169, 169, 187, 187, 191, 191], "q = (1/2, 1/2, 0)": [76, 76, 76, 76, 92, 92, 92, 92, 107, 107, 107, 107, 116, 116, 116, 116, 125, 125, 125, 125, 139, 139, 139, 139, 167, 167, 167, 167, 176, 176, 176, 176, 194, 194, 194, 194], "q = (1/2, 1/2, 1/2)": [76, 76, 76, 76, 92, 92, 92, 92, 107, 107, 107, 107, 114, 114, 114, 114, 125, 125, 125, 125, 141, 141, 141, 141, 166, 166, 166, 166, 176, 176, 176, 176, 194, 194, 194, 194]}, "dispersion_cm-1": {"(ζ, 0, 0)": {"ζ = 0": [0, 0, 0, 29, 40, 68, 76, 77, 89, 90, 95, 107, 117, 118, 123, 126, 128, 129, 131, 134, 137, 140, 141, 147, 148, 148, 158, 169, 170, 170, 182, 183, 184, 186, 189, 191], "ζ = 1/4*": [30, 36, 47, 47, 48, 59, 75, 89, 95, 96, 102, 109, 112, 119, 122, 122, 123, 124, 125, 133, 135, 140, 144, 146, 150, 153, 155, 161, 167, 171, 177, 180, 180, 186, 188, 189], "ζ = 1/2": [52, 52, 62, 62, 63, 63, 76, 76, 99, 99, 109, 109, 111, 111, 122, 122, 125, 125, 128, 128, 135, 135, 145, 145, 154, 154, 155, 155, 162, 162, 175, 175, 182, 182, 188, 188]}, "(0, ζ, 0)": {"ζ = 0": [0, 0, 0, 29, 40, 68, 76, 77, 89, 90, 95, 107, 117, 118, 123, 126, 128, 129, 131, 134, 137, 140, 141, 147, 148, 148, 158, 169, 170, 170, 182, 183, 184, 186, 189, 191], "ζ = 1/4*": [46, 52, 53, 62, 71, 77, 91, 93, 103, 106, 107, 115, 116, 116, 121, 125, 127, 129, 135, 136, 143, 149, 150, 152, 153, 154, 157, 162, 166, 169, 177, 181, 181, 182, 192, 193], "ζ = 1/2": [73, 73, 90, 90, 90, 90, 92, 92, 112, 112, 112, 112, 123, 123, 126, 126, 133, 133, 142, 142, 143, 143, 150, 150, 156, 156, 162, 162, 168, 168, 168, 168, 187, 187, 190, 190]}, "(0, 0, ζ)": {"ζ = 0": [0, 0, 0, 29, 40, 68, 76, 77, 89, 90, 95, 107, 117, 118, 123, 126, 128, 129, 131, 134, 137, 140, 141, 147, 148, 148, 158, 169, 170, 170, 182, 183, 184, 186, 189, 191], "ζ = 1/4*": [11, 13, 23, 27, 36, 61, 77, 79, 89, 90, 93, 104, 118, 118, 126, 126, 128, 130, 131, 133, 137, 140, 143, 148, 148, 149, 156, 164, 171, 172, 182, 183, 184, 185, 189, 190], "ζ = 1/2": [20, 20, 25, 25, 44, 44, 79, 79, 90, 90, 97, 97, 118, 118, 127, 127, 130, 130, 131, 131, 138, 138, 148, 148, 148, 148, 157, 157, 173, 173, 182, 182, 185, 185, 190, 190]}}, "density_of_states": {"bin_width_cm-1": 10, "percent_of_modes": [0, 0, 0, 1, 2, 3, 3, 4, 5, 6, 8, 8, 10, 8, 8, 8, 8, 6, 7, 5]}, "mean_frequency_cm-1": 129, "mean_frequency_by_element_cm-1": {"Ca": 134, "Cu": 118}, "debye_temperature_of_the_mean_frequency_K": 247, "widest_gap_cm-1": 0, "zero_point_energy_meV_per_atom": 23.9, "vibrational_free_energy_meV_per_atom": {"50 K": 23, "100 K": 18, "200 K": -5, "298 K": -41, "600 K": -192, "1000 K": -453}, "vibrational_entropy_J_per_K_mol_atoms": {"50 K": 4.7, "100 K": 14.7, "200 K": 29.5, "298 K": 38.9, "600 K": 56.0, "1000 K": 68.7}, "isochoric_heat_capacity_J_per_K_mol_atoms": {"50 K": 9.7, "100 K": 18.7, "200 K": 23.1, "298 K": 24.1, "600 K": 24.7, "1000 K": 24.9}, "isochoric_specific_heat_at_298_K_J_per_g_K": 0.503, "mean_on_site_force_constant_N_per_m": {"Ca": 46, "Cu": 59}, "rms_displacement_along_one_axis_at_298_K_Å": {"Ca": 0.131, "Cu": 0.128}, "rms_displacement_along_one_axis_at_0_K_Å": {"Ca": 0.06, "Cu": 0.052}, "rms_displacement_by_axis_at_298_K_Å": {"Ca": {"a": 0.128, "b": 0.133, "c": 0.133}, "Cu": {"a": 0.14, "b": 0.114, "c": 0.13}}}, "ground_state": {"method": "r²SCAN+rVV10", "program": "dft", "energy_above_hull_meV_per_atom": 0, "magnetic_order": "none"}, "notes_on_the_results": {"notes": ["The zone's boundary is listed only where a wave doubles the cell. The softest mode there has 53% of its kinetic energy on Ca and 47% on Cu, and moves the atoms mostly along b.", "The spectrum has no gap wider than 6 cm⁻¹."]}, "run_times": {"this_property": ["r²SCAN+rVV10 single point, 76 runs: from 19 s (12 atoms, 320 k-points) to 5.2 min (48 atoms, 80 k-points) on 16 vCPUs, summing to 3.0 h.", "phonopy, phonon spectrum and thermal properties from given force constants (12 atoms): 2 s on 4 vCPUs (AMD EPYC).", "phonopy, phonon density of states from given force constants (12 atoms): 2 s on 4 vCPUs (AMD EPYC).", "phonopy, phonon dispersion from given force constants (12 atoms): 2 s on 4 vCPUs (AMD EPYC).", "Together these used 47 vCPU-hours."]}}